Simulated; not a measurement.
{"series": "β-Hydride elimination from NHMe in MMe2(NHMe), in the gas", "what_changes": "the central atom, M", "about": "These values are gathered from the members' own records, and the series may have further members that aren't given here. A pair of members is compared in the methods that have both. The methods disagree on it if two put it in opposite orders, each by more than any stated margin, and it's otherwise too close to tell if one is within that margin. Signs are counted likewise. A percentage is null where the mean size is within the margin. Agreement between methods doesn't show that they're right.", "quantities": [{"quantity": "the reaction's enthalpy at 298 K, in kJ/mol", "methods_and_checks": ["Single points, in Gaussian bases, on PBE0-D3(BJ) structures, with shared vibrational and spin–orbit terms. CCSD(T) is in a triple-zeta basis, with MP2's correction to quadruple zeta. A member may never have been made. The check that follows covers only the members that are marked as within it. On 16 measured enthalpies of reductive elimination (of H2, CH4, SiH4 or a halogen, mostly from groups 13 and 14), ωB97M-V is off by a mean of 11 kJ/mol (3.7%), and passes the marks that were set beforehand."], "members": [{"member": "BMe2(NHMe)", "ωB97M-V": 245.2, "PBE0-D3(BJ)": 258.7, "r²SCAN-D4": 251.0, "ωB97M(2)": 246.7, "CCSD(T)": 241.2}, {"member": "AlMe2(NHMe)", "ωB97M-V": 202.9, "PBE0-D3(BJ)": 213.2, "r²SCAN-D4": 211.2, "ωB97M(2)": 202.6, "CCSD(T)": 200.0}, {"member": "GaMe2(NHMe)", "ωB97M-V": 154.4, "PBE0-D3(BJ)": 167.2, "r²SCAN-D4": 163.5, "ωB97M(2)": 158.9, "CCSD(T)": 157.0}, {"member": "InMe2(NHMe)", "ωB97M-V": 121.7, "PBE0-D3(BJ)": 134.2, "r²SCAN-D4": 131.1, "ωB97M(2)": 126.8, "CCSD(T)": 123.8}], "agreement": {"margin": 4.0, "all methods": {"on_each_member's_sign": {"agree": 4, "disagree": 0}, "on_each_pair's_order": {"agree": 6, "disagree": 0}}, "PBE0-D3(BJ) against ωB97M-V": {"on_each_member's_sign": {"agree": 4, "disagree": 0}, "on_each_pair's_order": {"agree": 6, "disagree": 0}, "mean_difference": 12.3, "mean_absolute_difference_as_percent_of_the_mean_size": 6.8, "mean_absolute_difference_in_changes_between_members_as_percent_of_their_mean_size": 2.4}, "r²SCAN-D4 against ωB97M-V": {"on_each_member's_sign": {"agree": 4, "disagree": 0}, "on_each_pair's_order": {"agree": 6, "disagree": 0}, "mean_difference": 8.15, "mean_absolute_difference_as_percent_of_the_mean_size": 4.5, "mean_absolute_difference_in_changes_between_members_as_percent_of_their_mean_size": 2.8}, "ωB97M(2) against ωB97M-V": {"on_each_member's_sign": {"agree": 4, "disagree": 0}, "on_each_pair's_order": {"agree": 6, "disagree": 0}, "mean_difference": 2.7, "mean_absolute_difference_as_percent_of_the_mean_size": 1.6, "mean_absolute_difference_in_changes_between_members_as_percent_of_their_mean_size": 4.6}, "CCSD(T) against ωB97M-V": {"on_each_member's_sign": {"agree": 4, "disagree": 0}, "on_each_pair's_order": {"agree": 6, "disagree": 0}, "mean_difference": -0.55, "mean_absolute_difference_as_percent_of_the_mean_size": 1.6, "mean_absolute_difference_in_changes_between_members_as_percent_of_their_mean_size": 5.9}}}, {"quantity": "the saddle point's enthalpy over the separate reactants at 298 K, in kJ/mol", "methods_and_checks": ["Single points, in Gaussian bases, on PBE0-D3(BJ) structures, with shared vibrational and spin–orbit terms. CCSD(T) is in a triple-zeta basis, with MP2's correction to quadruple zeta. A member may never have been made. The check that follows covers only the members that are marked as within it. A check on 9 measured activation energies (of β-hydride elimination from alkyls of B, Al and Ga, and of the decay of SiH4, Si2H6 and GeH4) missed its marks, as only 5 gave a saddle in PBE0. With ωB97M-V added for such saddles, 9 of the same cases give one, and ωB97M-V is off by a mean of 10 kJ/mol (6.3%), and most on Si2H6, whose saddle lies under its products. Its changes between like molecules are 83% off, and too few are clear for a verdict."], "members": [{"member": "BMe2(NHMe)", "ωB97M-V": 255.6, "PBE0-D3(BJ)": 256.0, "r²SCAN-D4": 248.0, "ωB97M(2)": 256.7, "CCSD(T)": 254.1}, {"member": "AlMe2(NHMe)", "note": "In enthalpy the saddle lies below the separate products, so parting those takes more than this barrier.", "ωB97M-V": 165.4, "PBE0-D3(BJ)": 161.6, "r²SCAN-D4": 151.1, "ωB97M(2)": 168.4, "CCSD(T)": 167.4}, {"member": "GaMe2(NHMe)", "ωB97M-V": 163.7, "PBE0-D3(BJ)": 159.9, "r²SCAN-D4": 147.3, "ωB97M(2)": 166.1, "CCSD(T)": 164.4}, {"member": "InMe2(NHMe)", "ωB97M-V": 141.2, "PBE0-D3(BJ)": 138.0, "r²SCAN-D4": 124.8, "ωB97M(2)": 143.6, "CCSD(T)": 141.8}], "agreement": {"margin": 4.0, "all methods": {"on_each_member's_sign": {"agree": 4, "disagree": 0}, "on_each_pair's_order": {"agree": 5, "disagree": 0, "too_close_to_tell": 1}}, "PBE0-D3(BJ) against ωB97M-V": {"on_each_member's_sign": {"agree": 4, "disagree": 0}, "on_each_pair's_order": {"agree": 5, "disagree": 0, "too_close_to_tell": 1}, "mean_difference": -2.6, "mean_absolute_difference_as_percent_of_the_mean_size": 1.5, "mean_absolute_difference_in_changes_between_members_as_percent_of_their_mean_size": 3.8}, "r²SCAN-D4 against ωB97M-V": {"on_each_member's_sign": {"agree": 4, "disagree": 0}, "on_each_pair's_order": {"agree": 5, "disagree": 0, "too_close_to_tell": 1}, "mean_difference": -13.7, "mean_absolute_difference_as_percent_of_the_mean_size": 7.5, "mean_absolute_difference_in_changes_between_members_as_percent_of_their_mean_size": 8.3}, "ωB97M(2) against ωB97M-V": {"on_each_member's_sign": {"agree": 4, "disagree": 0}, "on_each_pair's_order": {"agree": 5, "disagree": 0, "too_close_to_tell": 1}, "mean_difference": 2.23, "mean_absolute_difference_as_percent_of_the_mean_size": 1.2, "mean_absolute_difference_in_changes_between_members_as_percent_of_their_mean_size": 1.7}, "CCSD(T) against ωB97M-V": {"on_each_member's_sign": {"agree": 4, "disagree": 0}, "on_each_pair's_order": {"agree": 5, "disagree": 0, "too_close_to_tell": 1}, "mean_difference": 0.45, "mean_absolute_difference_as_percent_of_the_mean_size": 0.7, "mean_absolute_difference_in_changes_between_members_as_percent_of_their_mean_size": 3.1}}}]}